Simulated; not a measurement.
{"formula": "GaAl3P4", "space_group": "P-43m", "property": "a dopant's or impurity's charge states, levels and formation energy", "of": {"defect": "interstitial Au"}, "series": ["Guests between the atoms in GaAl3P4 (P-43m)", "Au between the atoms in different crystals"], "results": {"r²SCAN": {"method": {"name": "r²SCAN supercell at one k-point, searched from several starting structures in PBEsol, corrected for its size, and set against HSE06's band edges, with the energies of the states that are stable or nearly so from a larger supercell of 96 atoms", "program": "VASP 6.6.1 for the supercells and the alignment of the band edges, and our DFT code for the host's permittivities, gap in HSE06 and competing phases, with our own scripts for the search, the relaxations and the size correction", "known_error": "As it's run here, against 10 measured levels of interstitials (all in Si or Ge), this method was 0.08 eV off on average, or 7% of the gap (18% at worst), where guessing mid-gap is 27% off. Any that it didn't find in the gap (2) count as at its edge. That passed our mark. As it's run here, against 33 measured levels of 4d and 5d metals on a site (21 in Si or Ge), this method was 0.18 eV off on average, or 14% of the gap (35% at worst), and mostly too high, where guessing mid-gap is 26% off. Any that it didn't find in the gap (5) count as at its edge. That passed our mark. The tests of the method as it's run here weren't blind: the calculation, and our rules for which values count, were refined after results on those cases had been seen, though nothing was fitted to them. Formation energies were checked only for 8 interstitial 3d metals in Si, and were 0.43 eV (16%) from measured ones on average, and mostly too low.", "formation_energies": "They are VASP's, all raised by 0.01 eV, which is our DFT code's difference from it on single points at a charge of +1, each with its own elements. That is because VASP's PAW files here are lighter."}, "values": {"host_band_gap_in_HSE06_eV": 2.31, "stable_charges": [1, 0, -1], "transition_levels": [{"charges": "+1/0", "above_valence_band_eV": 1.63, "below_conduction_band_eV": 0.68}, {"charges": "0/-1", "above_valence_band_eV": 1.72, "below_conduction_band_eV": 0.59}], "formation_energy_with_fermi_level_at_valence_band_top_eV": {"+2": 1.44, "+1": 1.36, "0": 2.99, "-1": 4.71}, "formation_energy_with_fermi_level_in_mid_gap_eV": 2.51, "growth_for_these_energies": {"favours_the_defect": "most", "chemical_potentials_from_elements_at_0_K_eV": {"Au": 0.0}, "in_equilibrium_with": ["elemental Au"]}, "unpaired_electrons": {"+1": 0, "0": 1, "-1": 0}, "capture_of_a_carrier": {"charge_before": 0, "captures": "hole", "zero_phonon_line_eV": 1.63, "relaxation_energy_eV": 0.6, "mean_phonon_energy_meV": null, "huang_rhys_factor": null, "classical_barrier_to_nonradiative_capture_eV": null, "emission_peak_if_radiative_eV": 1.03, "emission_width_at_300_K_eV": 0.43}}, "bader_charges": {"method": "Bader's partition of r²SCAN's density in our DFT code, on VASP's structures and spins, in units of e. They are usually much smaller than formal charges.", "by_the_cell's_charge": {"+1": {"guest": -0.55, "nearest_neighbours": [{"element": "Al", "count": 6, "mean_charge": 2.22, "in_the_perfect_crystal": 2.21}, {"element": "P", "count": 4, "mean_charge": -1.68, "in_the_perfect_crystal": -1.89}]}, "0": {"guest": -0.35, "nearest_neighbours": [{"element": "Ga", "count": 1, "mean_charge": 0.63, "in_the_perfect_crystal": 0.93}, {"element": "P", "count": 2, "mean_charge": -1.64, "in_the_perfect_crystal": -1.89}]}, "−1": {"guest": -0.35, "nearest_neighbours": [{"element": "Ga", "count": 1, "mean_charge": 0.27, "in_the_perfect_crystal": 0.93}, {"element": "P", "count": 2, "mean_charge": -1.68, "in_the_perfect_crystal": -1.89}]}}}, "second_code": {"method": "Our DFT code repeated the stable states in r²SCAN as single points on VASP's structures and spins, with its own PAW files and its own energies of the elements. It then searched each for a lower electronic state, with the spin free and the atoms held. The structures, the band edges, any change in a larger supercell and any hydrogen-like estimate are taken from the first calculation, so those aren't checked.", "levels_above_valence_band": {"(+1/0)": {"VASP_eV": 1.63, "dft_eV": 1.65, "difference_as_percent_of_the_gap": 1.0}, "(0/−1)": {"VASP_eV": 1.72, "dft_eV": 1.71, "difference_as_percent_of_the_gap": -0.1}}, "formation_energy_from_the_elements_in_mid_gap": {"VASP_eV": 2.5, "dft_eV": 2.51, "difference_as_percent": 0.4}, "search_by_charge": {"+1": "It found no state more than 0.05 eV lower.", "0": "It found no state more than 0.05 eV lower.", "−1": "It found no state more than 0.05 eV lower."}}, "g0w0": {"method": "Our DFT code ran G₀W₀ from r²SCAN, without spin–orbit coupling, on the host's own cell, with a k-mesh of 3×3×3, and on the defect's closed shells, with the supercell's 48 sites and one k-point. A closed shell's quasiparticle gives the level with the atoms held, and our own code corrects that for the cell's size, taking its charge as a point. VASP's energy of the relaxation that follows is added where an electron leaves, and subtracted where one arrives. A level that takes several electrons at once is the mean of its steps. These levels weren't converged in the cell's size or checked against measurements, and a d or f level can depend strongly on the functional from which G₀W₀ starts.", "host's_gap_eV": 2.62, "levels": {"(+1/0)": {"r²SCAN's_level_as_percent_of_HSE06's_gap": 71, "G₀W₀'s_level_above_its_valence_band_eV": 1.83, "as_percent_of_its_gap": 70, "steps": [{"from_charge": 1, "to_charge": 0, "G₀W₀'s_level_with_the_atoms_held_eV": 2.14, "r²SCAN's_relaxation_energy_eV": 0.3}]}, "(0/−1)": {"r²SCAN's_level_as_percent_of_HSE06's_gap": 74, "G₀W₀'s_level_above_its_valence_band_eV": 1.85, "as_percent_of_its_gap": 71, "steps": [{"from_charge": -1, "to_charge": 0, "G₀W₀'s_level_with_the_atoms_held_eV": 1.52, "r²SCAN's_relaxation_energy_eV": 0.32, "change_in_a_larger_supercell_eV": 0.01}]}}}}, "HSE06": {"method": {"name": "HSE06 supercell at one k-point, with the atoms relaxed from where r²SCAN left them after a search in PBEsol, and corrected for its size, with r²SCAN's changes of energy in a larger supercell of 96 atoms", "program": "Our DFT code, after the semilocal runs in VASP 6.6.1, with our own scripts for the search, the relaxations and the size correction", "known_error": "As it's run here, against 9 measured levels of interstitials (all in Si or Ge), this method was 0.13 eV off on average, or 12% of the gap (28% at worst), where guessing mid-gap is 26% off. Any that it didn't find in the gap (2) count as at its edge. That missed our pass mark, since it lacked over a fifth of the levels. It gave no value for 1 more. As it's run here, against 33 measured levels of 4d and 5d metals on a site (21 in Si or Ge), this method was 0.12 eV off on average, or 10% of the gap (32% at worst), and mostly too high, where guessing mid-gap is 26% off. Any that it didn't find in the gap (6) count as at its edge. That passed our mark. The tests of the method as it's run here weren't blind: the calculation, and our rules for which values count, were refined after results on those cases had been seen, though nothing was fitted to them."}, "values": {"host_band_gap_eV": 2.31, "stable_charges": [1, -1], "further_charges_may_be_stable": true, "transition_levels": [{"charges": "+1/-1", "above_valence_band_eV": 1.71, "below_conduction_band_eV": 0.59}]}}, "DD-RSH-CAM": {"method": {"name": "DD-RSH-CAM supercell at one k-point, with the atoms relaxed from where r²SCAN left them after a search in PBEsol, and corrected for its size, with r²SCAN's changes of energy in a larger supercell of 96 atoms", "program": "Our DFT code, after the semilocal runs in VASP 6.6.1, with our own scripts for the search, the relaxations and the size correction", "known_error": "As it's run here, against 9 measured levels of interstitials (all in Si or Ge), this method was 0.23 eV off on average, or 20% of the gap (54% at worst), and mostly too high, where guessing mid-gap is 26% off. Any that it didn't find in the gap (2) count as at its edge. That missed our pass mark, since it lacked over a fifth of the levels. It gave no value for 1 more. As it's run here, against 31 measured levels of 4d and 5d metals on a site (21 in Si or Ge), this method was 0.17 eV off on average, or 13% of the gap (32% at worst), and mostly too high, where guessing mid-gap is 25% off. Any that it didn't find in the gap (6) count as at its edge. That passed our mark. It gave no value for 2 more. The tests of the method as it's run here weren't blind: the calculation, and our rules for which values count, were refined after results on those cases had been seen, though nothing was fitted to them."}, "values": {"host_band_gap_eV": 2.46, "stable_charges": [1, -1], "further_charges_may_be_stable": true, "transition_levels": [{"charges": "+1/-1", "above_valence_band_eV": 1.84, "below_conduction_band_eV": 0.62}]}}}, "agreement": "The functionals r²SCAN, HSE06 and DD-RSH-CAM agree that this defect can turn positive (a donor level) or negative (an acceptor level), but not on its charges: in r²SCAN it is stable at a charge of +1, 0 and −1; in HSE06 and DD-RSH-CAM at +1 and −1. A level counts here however deep it is, and needn't dope the crystal. Further charges may be stable in HSE06 and DD-RSH-CAM. The one level that can be compared is (+1/−1): HSE06 and DD-RSH-CAM put it 74% and 75% of the way up their gaps, and differ by 1% of the gap. These results aren't independent: the hybrids start from r²SCAN's structures and spins, or from each other's, and try no other charge, and r²SCAN takes HSE06's band edges.", "formation_energy_from_the_elements_in_mid_gap": {"about": "The guest comes from its element at 0 K, and any atom that it replaces returns to its own, so no compound limits their chemical potentials. The Fermi level is in the middle of HSE06's gap, and each method has its own lowest charge there. The elements have r²SCAN's structures and magnetic orders in each method, but for weak moments and moves worth under 0.05 eV, and any change that r²SCAN found in a larger supercell is added in each. Unless it's noted otherwise, the r²SCAN and rev-vdW-DF2 values are VASP's, shifted by our DFT code's difference from it on single points in r²SCAN. The HSE06 value comes from the same code and supercells as its levels, with no dispersion forces. The rev-vdW-DF2 value comes from single points in VASP on r²SCAN's structures and spins, at each charge within 0.5 eV of the lowest in r²SCAN. HSE06's and rev-vdW-DF2's formation energies haven't been checked against measurements.", "r²SCAN": {"program": "VASP, shifted towards our DFT code", "charge": 1, "energy_eV": 2.51}, "HSE06": {"program": "our DFT code", "charge": 1, "energy_eV": 2.44, "by_charge_with_fermi_level_at_valence_band_top_eV": {"+1": 1.29, "−1": 4.72}}, "rev-vdW-DF2": {"program": "VASP, shifted towards our DFT code", "charge": 1, "energy_eV": 2.46}, "agreement": {"on_the_sign": "they agree", "spread_eV": 0.07, "spread_as_percent_of_the_mean_size": 3}}, "explaining_quantities": {"about": "These are for the first supercell, and the charges that came out stable, except those whose energy is only an estimate. Each functional relaxes from the last one's structure, and stops once it's predicted to gain under 8 meV more (16 in r²SCAN, after its first step), so distances may be a few hundredths of an Å off its own minimum, or still the last one's. One k-point can split bonds that should be equal, by as much as 6% for a soft centre in a narrow gap, and so a splitting of that size doesn't show a real distortion. A guest's move off its site may be false too. Orbitals are Kohn–Sham ones at the supercell's one k-point, which misses the band edges, and count from that functional's own valence-band top with no correction for the cell's charge, so they aren't transition levels. The nearest atoms needn't all be bonded.", "host_band_edges_on_r²SCAN's_structure_with_the_mean_potentials_aligned": {"r²SCAN": {"valence_band_top_eV": 0.0, "conduction_band_bottom_eV": 1.94}, "HSE06": {"valence_band_top_eV": -0.29, "conduction_band_bottom_eV": 2.02}}, "host_static_permittivity_in_r²SCAN_principal_values": [10.0, 10.0, 10.0], "r²SCAN": {"moments_and_shares": "within VASP's atomic spheres", "by_charge": {"+1": {"no_atom_moved_in_this_functional": true, "nearest_atoms_Å": {"P": [2.48, 2.49, 2.53, 2.54], "Al": [2.72, 2.77, 2.77, 2.8, 2.81, 2.88]}, "largest_move_of_a_host_atom_Å": 0.19, "the_cell's_moment_μB": 0, "highest_filled_orbital": {"eV": -0.36, "percent_on_the_guest": 12}, "lowest_empty_orbital": {"eV": 1.73, "percent_on_the_guest": 25}}, "0": {"nearest_atoms_Å": {"P": [2.29, 2.35], "Ga": [2.46], "Al": [3.1]}, "largest_move_of_a_host_atom_Å": 1.26, "the_cell's_moment_μB": 1, "moment_on_the_guest_μB": 0.01, "highest_filled_orbital": {"eV": 0.95, "percent_on_the_guest": 3}, "lowest_empty_orbital": {"eV": 1.67, "percent_on_the_guest": 3}}, "-1": {"nearest_atoms_Å": {"P": [2.29, 2.34], "Ga": [2.52], "Al": [3.14]}, "largest_move_of_a_host_atom_Å": 1.54, "the_cell's_moment_μB": 0, "highest_filled_orbital": {"eV": 1.0, "percent_on_the_guest": 3}, "lowest_empty_orbital": {"eV": 2.33, "percent_on_the_guest": 6}}}}, "HSE06": {"moments_and_shares": "Hirshfeld's and Voronoi's, in our DFT code", "by_charge": {"+1": {"nearest_atoms_Å": {"P": [2.47, 2.48, 2.52, 2.53], "Al": [2.73, 2.78, 2.79, 2.81, 2.82, 2.87]}, "largest_move_of_a_host_atom_Å": 0.18, "the_cell's_moment_μB": 0, "highest_filled_orbital": {"eV": -0.39, "percent_on_the_guest": 6}, "lowest_empty_orbital": {"eV": 2.26, "percent_on_the_guest": 13}}, "-1": {"nearest_atoms_Å": {"P": [2.3, 2.35], "Ga": [2.53], "Al": [3.15]}, "largest_move_of_a_host_atom_Å": 1.55, "the_cell's_moment_μB": 0, "highest_filled_orbital": {"eV": 1.11, "percent_on_the_guest": 2}, "lowest_empty_orbital": {"eV": 2.72, "percent_on_the_guest": 4}}}}, "DD-RSH-CAM": {"moments_and_shares": "Hirshfeld's and Voronoi's, in our DFT code", "by_charge": {"+1": {"nearest_atoms_Å": {"P": [2.47, 2.48, 2.52, 2.53], "Al": [2.74, 2.78, 2.79, 2.81, 2.82, 2.87]}, "largest_move_of_a_host_atom_Å": 0.18, "the_cell's_moment_μB": 0, "highest_filled_orbital": {"eV": -0.41, "percent_on_the_guest": 5}, "lowest_empty_orbital": {"eV": 2.5, "percent_on_the_guest": 12}}, "-1": {"nearest_atoms_Å": {"P": [2.31, 2.35], "Ga": [2.53], "Al": [3.14]}, "largest_move_of_a_host_atom_Å": 1.54, "the_cell's_moment_μB": 0, "highest_filled_orbital": {"eV": 1.16, "percent_on_the_guest": 2}, "lowest_empty_orbital": {"eV": 2.9, "percent_on_the_guest": 3}}}}}, "structure": {"host": {"relaxed_in": "r²SCAN", "relaxed_by": "our DFT code", "cell": {"a": 5.473}, "sites": [["Ga", "1a", 0, 0, 0], ["Al", "3c", 0, 0.5, 0.5], ["P", "4e", 0.2502, 0.2502, 0.2502]], "starting_structure": "an ordered model of a disordered alloy, made by putting other elements into a structure from the Materials Project or the Crystallography Open Database and relaxing it with the learned potential PET-OMat"}, "defect_in_r²SCAN": {"supercell_vectors_Å": [[-5.473, -5.473, 5.473], [-5.473, 5.473, 5.473], [-5.473, 0.0, -10.945]], "the_16_nearest_atoms_from_the_guest_by_charge_Å": {"+1": [["P", 1.38, -1.46, 1.45], ["P", 1.36, 1.47, -1.48], ["P", -1.54, 1.44, 1.41], ["P", -1.53, -1.42, -1.46], ["Al", 2.72, 0.02, -0.01], ["Al", -0.07, 0.02, 2.77], ["Al", -0.08, -2.77, -0.01], ["Al", -0.09, 2.79, -0.03], ["Al", -0.1, 0.03, -2.81], ["Al", -2.88, 0.02, -0.04], ["P", 4.05, -1.36, -1.37], ["P", 4.04, 1.39, 1.37], ["P", 1.3, 1.39, 4.09], ["P", 1.29, 4.11, 1.36], ["P", 1.28, -4.12, -1.38], ["P", 1.28, -1.35, -4.13]], "0": [["P", 1.61, 1.6, 0.28], ["P", -1.64, -1.68, 0.17], ["Ga", -0.73, -0.78, -2.21], ["Al", -0.05, 2.74, 1.45], ["Al", 2.74, -0.07, 1.46], ["Al", -2.87, -0.08, 1.4], ["Al", -0.06, -2.91, 1.43], ["P", -1.46, 1.3, 2.73], ["P", 1.3, -1.46, 2.74], ["P", -1.51, 1.33, -2.91], ["P", 1.37, -1.57, -2.89], ["Al", -2.79, 2.62, -1.4], ["Ga", -0.08, -0.07, 4.08], ["Al", 2.72, 2.71, -1.42], ["Al", 2.65, -2.82, -1.35], ["P", -1.43, 3.98, -0.01]], "-1": [["P", 1.62, -0.45, -1.56], ["P", -1.6, -0.43, 1.65], ["Ga", -0.91, 2.14, 0.97], ["Al", -0.06, -1.61, -2.7], ["Al", 2.74, -1.61, 0.12], ["Al", -2.85, -1.64, 0.1], ["P", -1.46, 2.65, -1.32], ["Al", -0.05, -1.64, 2.91], ["P", 1.38, 2.66, 1.54], ["P", -1.43, -2.94, -1.28], ["P", 1.33, -2.93, 1.48], ["Al", -2.79, 1.19, -2.6], ["Al", 2.74, 1.24, -2.68], ["Al", 2.66, 1.2, 2.85], ["Al", -2.73, 1.33, 2.79], ["P", -1.46, -0.19, -3.98]]}}}, "notes": {"on all the methods": ["Charges from +3 to −1 were calculated, in a supercell of 48 atoms whose images lie 9.5 Å apart. There, at one mean-value k-point, away from Γ, VASP relaxed 122 defect structures with PBEsol, and then, with r²SCAN, the best at each charge that the defect held. A relaxation stops, often at its first step in the second functional, once it is predicted to gain under 4 meV more in the first or 8 meV in the second (16 after its first step), and that gain is counted. One that runs out of steps may have up to 50 meV left. The size correction (after Kumagai and Oba) uses a static permittivity of 10.0. Of the structures in PBEsol, 84 began from random places, at charges of +2, +1, 0 and −1. An earlier best structure at each such charge was also relaxed further in PBEsol, towards a tolerance of 0.2 meV. Where PBEsol left other forms near the best there, the lowest few were relaxed in r²SCAN too. Last, five in PBEsol began from the best structure of a nearby charge. That stage, with its finds carried to nearby charges, lowered the first supercell's own state by 0.47 eV at +2, 0.17 eV at 0 and 0.56 eV at −1. Since the first supercell's size can decide between close structures, three more of them, at charges of +1 and 0, were relaxed in r²SCAN in a larger one too. No clearly lower state came of that.", "Only its likeliest places and some random ones were calculated, so a lower one may have been missed.", "A guest that takes a host atom's site, and leaves that atom between the others, can count as this defect too, but the search often misses such forms. The values aren't compared with those of the two as separate defects, which may cost less.", "Only the nearest neighbours are listed, so longer bonds may be left out.", "Every value leaves out spin–orbit coupling, which in r²SCAN narrows the host's gap by 0.02 eV (1%). It is strong in the 5d shell of Au, so any level or spin that involves that shell is less sure.", "The host was relaxed with its symmetry kept. On a coarser k-mesh that both codes took, VASP's gap with the supercell's PAW files differs from our DFT code's in HSE06 by +0.003 eV (+0.1%), and in DD-RSH-CAM by +0.009 eV (+0.4%).", "DD-RSH-CAM's share of exact exchange comes from the electronic permittivity in r²SCAN, and wasn't made self-consistent. Fitted to the screening in the random-phase approximation on r²SCAN's bands, its inverse range is 1.24 Å⁻¹.", "The search can still miss a lower structure. In 91 settled defects of a random sample, twelve further random starting structures at each charge that they held lowered the least energy at some Fermi level by over 0.1 eV in 11, in r²SCAN's first supercell. The median of those falls was 0.4 eV (17% of the gap), and the largest 1.9 eV. Counting unstable charges too, 27 of 424 states fell by over 0.1 eV. This record's search had one more round than was tested there, and how often that still misses a structure wasn't measured.", "At a charge of +2 and 0, the search's last stage replaced its earlier state, for a gain of under 0.5 eV. That earlier state could still be the lower in a larger supercell or a hybrid.", "To scale any error here, 0.1 eV is 4.3% of this crystal's gap in HSE06. The tests and other runs of ours that the methods' notes cite mostly used earlier builds of the programs."], "on r²SCAN": ["Aligned by the mean electrostatic potential, HSE06's valence-band top lies 0.29 eV below r²SCAN's, and its conduction-band bottom 0.08 eV above r²SCAN's, whose gap is 1.94 eV with the supercell's settings. Unless it is said below, a deep level stays put while those edges move, so its depth changes by that edge's shift.", "With r²SCAN, VASP also relaxed the states that are stable or nearly so in a larger supercell, of 96 atoms whose images lie 13.4 Å apart, and corrected them likewise. That changed their energies by −0.14 eV at +2, −0.01 eV at +1, −0.01 eV at 0 and 0.00 eV at −1. The results include those changes, while the structures and the relaxation that follows a capture are the first cell's. Any other charge takes the change of the nearest one that was repeated. Counting from the valence-band top, the first cell alone gave (+1/0) at 1.63 eV; (0/−1) at 1.71 eV.", "At a charge of +1, it has 4 P at 2.48 to 2.54 Å and 6 Al at 2.72 to 2.88 Å. At a charge of 0, with one unpaired electron and 48% of the atoms' spin on one Ga, it has 2 P at 2.29 to 2.35 Å and 1 Ga at 2.46 Å, and one Ga atom has moved 1.3 Å away from it. At a charge of −1, it has 2 P at 2.29 to 2.34 Å and 1 Ga at 2.52 Å, and one Ga atom has moved 1.5 Å away from it.", "At a charge of 0 the defect can capture a hole from the valence-band top, which frees 1.63 eV. The atoms then rearrange, by 52.4 amu^½ Å in mass-weighted distance, and give 0.60 eV to phonons, so the emission peaks at 1.03 eV. Of that relaxation, 0.04 eV is the correction for the cell's size, mostly for the ions' polarisation beyond it. The motion and its forces are only those within the cell. An atom moves by 1.5 Å or more, even to the nearest copy of the final structure. Any error in HSE06's gap passes into these energies. One pair of parabolas doesn't describe so long a move, so the phonons' energy, the Huang–Rhys factor and the barrier can't be trusted. This isn't the light of a transition within Au's own d or f shells, which wasn't calculated. In our tests of an earlier version of this method in GaN, emission peaks were 0.15 to 0.9 eV too low, or 4 to 26% of its gap.", "Where Au has a partly filled d or f shell, its levels are less sure, since r²SCAN misplaces such a shell.", "With the Fermi level at the valence-band top, the formation energy is 2.68 eV at a charge of +3. By these runs that charge is never stable, and in a larger cell the defect may not keep it.", "The charge 0 is stable by only 0.04 eV, which is within this method's error, so it may not be stable at all.", "The chemical potentials rest on energies at 0 K in r²SCAN, by our DFT code, of the elements, the host and any competing phases, each relaxed within its symmetry and searched for lower magnetic states in small cells. Those phases were picked from lists of known and predicted crystals by earlier calculations and learned potentials' estimates, so one may have been missed. Unmeasured cells that seem to be only the host with a little of the guest weren't counted."], "on HSE06": ["Our DFT code then relaxed the perfect cell and five of the defect's structures in HSE06, on the same lattice. The perfect cell's atoms hardly moved. The valence-band top and the gap of 2.31 eV are HSE06's by our DFT code for the crystal's own cell, whose atoms were relaxed likewise, but on a k-mesh and with its symmetry kept. That hardly changed the gap.", "At each structure's end our DFT code searched for a lower electronic state, with the net spin free. The atoms were held in that search, so it can miss a state that is lower only once they have moved. For the states that count it found none more than 0.03 eV lower.", "With r²SCAN, VASP also relaxed the states that are stable or nearly so in a larger supercell, of 96 atoms whose images lie 13.4 Å apart, and corrected them likewise. That changed their energies by −0.14 eV at +2, −0.01 eV at +1, −0.01 eV at 0 and 0.00 eV at −1. HSE06 wasn't run in that cell, and its energies at those charges are given the same changes. Any other charge takes the change of the nearest one that was repeated.", "As the Fermi level rises through the gap, the defect's charge goes from +1 to −1. (+1/−1) lies 1.71 eV above the valence-band top and 0.59 eV below the conduction-band bottom. It takes more than one electron at once, but there the charge 0 lies 0.02 eV higher, so near that a negative U isn't shown.", "Counting from the valence-band top, the study from r²SCAN's energies, in the same gap, has (+1/0) at 1.63 eV; (0/−1) at 1.72 eV.", "At a charge of +1, it has 4 P at 2.47 to 2.53 Å and 6 Al at 2.73 to 2.87 Å. At a charge of −1, it has 2 P at 2.30 to 2.35 Å and 1 Ga at 2.53 Å, and one Ga atom has moved 1.5 Å away from it.", "The defect's own relaxation in HSE06 gained 0.02 eV at +3, 0.01 eV at +2, 0.01 eV at +1, 0.00 eV at 0 and 0.01 eV at −1.", "The following capture's numbers are only for information, and aren't settled, since one of its two states isn't counted as stable. At a charge of −1 the defect can capture a hole from the valence-band top, which frees 1.69 eV. The atoms then move, by 3.7 amu^½ Å in mass-weighted distance, and give 0.32 eV to phonons, so the emission peaks at 1.38 eV. Of that relaxation, 0.04 eV is the correction for the cell's size, mostly for the ions' polarisation beyond it. The motion and its forces are only those within the cell. By the forces that set off that motion, the phonons' mean energy is 36 meV, and so the Huang–Rhys factor is 8.9. That makes the band 0.25 eV wide at half its height in the cold, and 0.32 eV at 300 K. The two states' parabolas cross 1.5 eV up, which is the classical barrier to capture without light. Any error in HSE06's gap passes into these energies. This capture is at the level (0/−1), 1.69 eV above the valence-band top and 0.61 eV below the conduction-band bottom. That isn't among the levels above, since the state at a charge of 0 misses being stable by 0.02 eV where it comes nearest. In that state, with one unpaired electron, it has 2 P at 2.29 to 2.35 Å and 1 Ga at 2.47 Å, and one Ga atom has moved 1.3 Å away from it.", "Where Au has a partly filled d or f shell, its levels are less sure, since its starting structures and spins come from semilocal functionals, and a hybrid too can misplace such a shell."], "on DD-RSH-CAM": ["Our DFT code then relaxed the perfect cell and five of the defect's structures in DD-RSH-CAM, on the same lattice. The perfect cell's atoms moved by up to 0.01 Å, which gained 0.01 eV, and the defect's structures were given the same moves beforehand. The valence-band top and the gap of 2.46 eV are DD-RSH-CAM's by our DFT code for the crystal's own cell, whose atoms were relaxed likewise, but on a k-mesh and with its symmetry kept. That widened the gap by 0.01 eV. DD-RSH-CAM's share of exact exchange falls from 100% at short range to 13% at long range, which is the inverse of the crystal's electronic permittivity, and is half way between at 0.4 Å.", "At each structure's end our DFT code searched for a lower electronic state, with the net spin free. The atoms were held in that search, so it can miss a state that is lower only once they have moved. For the states that count it found none more than 0.03 eV lower.", "With r²SCAN, VASP also relaxed the states that are stable or nearly so in a larger supercell, of 96 atoms whose images lie 13.4 Å apart, and corrected them likewise. That changed their energies by −0.14 eV at +2, −0.01 eV at +1, −0.01 eV at 0 and 0.00 eV at −1. DD-RSH-CAM wasn't run in that cell, and its energies at those charges are given the same changes. Any other charge takes the change of the nearest one that was repeated.", "As the Fermi level rises through the gap, the defect's charge goes from +1 to −1. (+1/−1) lies 1.84 eV above the valence-band top and 0.62 eV below the conduction-band bottom. It takes more than one electron at once, but there the charge 0 lies 0.02 eV higher, so near that a negative U isn't shown.", "Counting from the valence-band top, the study from r²SCAN's energies, in HSE06's gap of 2.3 eV, has (+1/0) at 1.63 eV; (0/−1) at 1.72 eV. That puts (+1/0) 0.68 eV and (0/−1) 0.59 eV below HSE06's conduction-band bottom.", "At a charge of +1, it has 4 P at 2.47 to 2.53 Å and 6 Al at 2.74 to 2.87 Å. At a charge of −1, it has 2 P at 2.31 to 2.35 Å and 1 Ga at 2.53 Å, and one Ga atom has moved 1.5 Å away from it.", "The defect's own relaxation in DD-RSH-CAM gained 0.02 eV at +3, 0.01 eV at +2, 0.01 eV at +1, 0.01 eV at 0 and 0.01 eV at −1.", "The following capture's numbers are only for information, and aren't settled, since one of its two states isn't counted as stable. At a charge of −1 the defect can capture a hole from the valence-band top, which frees 1.82 eV. The atoms then move, by 3.6 amu^½ Å in mass-weighted distance, and give 0.30 eV to phonons, so the emission peaks at 1.53 eV. Of that relaxation, 0.04 eV is the correction for the cell's size, mostly for the ions' polarisation beyond it. The motion and its forces are only those within the cell. By the forces that set off that motion, the phonons' mean energy is 36 meV, and so the Huang–Rhys factor is 8.2. That makes the band 0.24 eV wide at half its height in the cold, and 0.31 eV at 300 K. The two states' parabolas cross 2.0 eV up, which is the classical barrier to capture without light. Any error in DD-RSH-CAM's gap passes into these energies. This capture is at the level (0/−1), 1.82 eV above the valence-band top and 0.64 eV below the conduction-band bottom. That isn't among the levels above, since the state at a charge of 0 misses being stable by 0.02 eV where it comes nearest. In that state, with one unpaired electron, it has 2 P at 2.29 to 2.35 Å and 1 Ga at 2.47 Å, and one Ga atom has moved 1.3 Å away from it.", "Where Au has a partly filled d or f shell, its levels are less sure, since its starting structures and spins come from semilocal functionals, and a hybrid too can misplace such a shell."]}, "run_times": ["HSE06 single point, with a search for lower states, in our DFT code, 2 runs (48 to 49 atoms): 214 to 292 s each on 8 vCPUs (Intel Xeon).", "HSE06 relaxation, with a search for lower states, in our DFT code, 7 runs (48 to 49 atoms): 49 to 386 s each on 8 vCPUs (AMD EPYC, Intel Xeon).", "HSE06 band edges of the host in our DFT code, 2 runs (8 atoms): 7 to 10 s each on 16 vCPUs (AMD EPYC, Intel Xeon).", "HSE06 relaxation of the host's own cell in our DFT code (8 atoms): 13 s on 8 vCPUs (AMD EPYC).", "DD-RSH-CAM single point, with a search for lower states, in our DFT code, 2 runs (48 to 49 atoms): 113 to 342 s each on 8 vCPUs (AMD EPYC, Intel Xeon).", "DD-RSH-CAM relaxation, with a search for lower states, in our DFT code, 7 runs (48 to 49 atoms): 48 to 1,229 s each on 8 vCPUs (AMD EPYC, Intel Xeon).", "DD-RSH-CAM band edges of the host in our DFT code, 2 runs (8 atoms): 14 to 15 s each on 16 vCPUs (Intel Xeon).", "DD-RSH-CAM relaxation of the host's own cell in our DFT code (8 atoms): 17 s on 8 vCPUs (AMD EPYC).", "HSE06 single point of a reference in our DFT code (1 atoms): 9 s on 8 vCPUs (AMD EPYC).", "r²SCAN single point, with a search for lower states, in our DFT code, 4 runs (48 to 49 atoms): 25 to 73 s each on 8 vCPUs (AMD EPYC, Intel Xeon).", "r²SCAN single point of a reference in our DFT code (1 atoms): 3 s on 8 vCPUs (AMD EPYC).", "G₀W₀ of the host in our DFT code (8 atoms): 6 s on 16 vCPUs (AMD EPYC).", "G₀W₀ of a doped supercell in our DFT code, 2 runs (49 atoms): 33 to 34 s each on 16 vCPUs (AMD EPYC, Intel Xeon)."]}